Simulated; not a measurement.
{"formula": "MgIr2Zn3Si2", "space_group": "P3m1", "property": "electric field gradients and quadrupole couplings", "method": {"name": "r²SCAN", "program": "dft", "known_error": "These runs use's own PAW data, which differ from the ground state's."}, "notes": ["The gradients are for atoms at rest. Vzz is the tensor's principal value of largest size. A coupling is the size of eQVzz/h, for the isotope's tabulated quadrupole moment Q (Stone, IAEA, INDC(NDS)-0833, 2021). A site's number counts its element's sites in the structure's order.", "Spin–orbit coupling is left out, which can move the gradients at and beside Ir. In our tests it moved some heavy elements' by next to nothing, and Bi's in Bi₂Se₃ by over half."], "caution": "Some of these results are doubtful; see the notes after them.", "structure": {"cell": {"a": 4.075, "c": 8.384}, "sites": [["Mg", "1a", 0, 0, 0], ["Ir", "1a", 0, 0, 0.3288], ["Ir", "1b", "1/3", "2/3", 0.8216], ["Zn", "1a", 0, 0, 0.6454], ["Zn", "1b", "1/3", "2/3", 0.1592], ["Zn", "1b", "1/3", "2/3", 0.5028], ["Si", "1c", "2/3", "1/3", 0.3219], ["Si", "1c", "2/3", "1/3", 0.8159]], "relaxed_in": "r²SCAN", "starting_structure": "a calculated one from the Open Quantum Materials Database"}, "values": {"sites": {"Mg": {"Vzz_1e21_V_per_m2": -0.66, "asymmetry": 0.0, "isotope": "25Mg", "quadrupole_coupling_size_MHz": 3.2, "highest_NQR_line_MHz": 0.959}, "Ir1": {"Vzz_1e21_V_per_m2": -4.84, "asymmetry": 0.0, "Vzz_axis": "along c", "isotope": "191Ir", "quadrupole_coupling_size_MHz": 95.6, "highest_NQR_line_MHz": 47.8}, "Ir2": {"Vzz_1e21_V_per_m2": -1.0, "asymmetry": 0.0, "Vzz_axis": "along c", "isotope": "191Ir", "quadrupole_coupling_size_MHz": 19.7, "highest_NQR_line_MHz": 9.87}, "Zn1": {"Vzz_1e21_V_per_m2": -3.37, "asymmetry": 0.0, "isotope": "67Zn", "quadrupole_coupling_size_MHz": 9.95, "highest_NQR_line_MHz": 2.99}, "Zn2": {"Vzz_1e21_V_per_m2": -1.2, "asymmetry": 0.0, "isotope": "67Zn", "quadrupole_coupling_size_MHz": 3.53, "highest_NQR_line_MHz": 1.06}, "Zn3": {"Vzz_1e21_V_per_m2": -2.58, "asymmetry": 0.0, "isotope": "67Zn", "quadrupole_coupling_size_MHz": 7.62, "highest_NQR_line_MHz": 2.28}, "Si1": {"Vzz_1e21_V_per_m2": 8.16, "asymmetry": 0.0}, "Si2": {"Vzz_1e21_V_per_m2": 8.55, "asymmetry": 0.0}}}, "ground_state": {"method": "r²SCAN", "program": "dft", "energy_above_hull_meV_per_atom": 0, "magnetic_order": "none"}, "notes_on_the_results": {"notes": ["By Löwdin's projections in the DFT code, Ir1's d orbitals hold 8.40 electrons, and dxy + dx²−y² − (dxz + dyz)/2 − dz² is −0.11, with z along the axis of Vzz; Ir2's d orbitals hold 8.41 electrons, and dxy + dx²−y² − (dxz + dyz)/2 − dz² is −0.08, with z along the axis of Vzz. These counts move charge from anions to cations, so they compare only between sites with like neighbours, and to about 0.03 electron. A positive imbalance makes Vzz more positive, but uneven p orbitals, which aren't counted, often outweigh it.", "The gradient at Ir1 and Ir2 is less sure than the known error says.", "At Mg, Zn1, Zn2, Zn3, Si1 and Si2, a coarser mesh of k-points may change the gradient by up to a quarter, or by 0.04 × 10²¹ V/m² where it is small."]}, "run_times": {"this_property": ["r²SCAN single point with electric field gradients (8 atoms, 4,000 k-points): 81 s on 4 vCPUs (Intel Xeon).", "r²SCAN single point with electric field gradients on a coarser k-mesh as a check (8 atoms, 1,944 k-points): 2.0 min on 4 vCPUs (Intel Xeon).", "r²SCAN single point (8 atoms, 882 k-points): 31 s on 4 vCPUs (AMD EPYC).", "Together these used 16 vCPU-minutes."]}}